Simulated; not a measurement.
{"formula": "K2NaVOF5", "space_group": "I4mm", "property": "effective masses", "method": {"name": "r²SCAN+U without spin–orbit coupling or phonons, as the bare bands' conductivity masses, averaged over each edge's carriers at 300 K", "program": "The DFT code and BoltzTraP2 26.3.1"}, "notes": ["A carrier's mass is the harmonic mean over directions.", "The distance to the next band is the least at one k-point, among the states within 0.1 eV of the edge.", "A density-of-states mass is that of one band with both spins which would hold as many carriers.", "The moments are held in their order, which a real crystal may have lost at 300 K. Another order, even of nearly the same energy, can halve or double a heavy mass.", "Values are capped at 50 mₑ. A heavier mass is only rough, and the interpolation's noise can make it far too light.", "These masses can depend strongly on the U, and with the same U two codes differed by a quarter in one of our tests. Real carriers in such a crystal may hop as small polarons, which are left out.", "Coordinates of k are in the reciprocal axes of the conventional cell.", "The remaining notes are on the crystal's structure and ground state.", "In our tests on five chlorides and bromides, the gap in r²SCAN with a U was up to 1.5 eV too narrow. We have tested no fluoride, whose gap may be several eV too narrow.", "r²SCAN+U can choose the wrong magnetic order, or give one to a crystal that really has none.", "A U can give moments to a compound with one d electron that really has none, as it does the metal SrVO₃, and VO₂, whose ions really pair."], "caution": "Some of these results are doubtful; see the notes after them.", "values": {"electron_mass_mₑ": 21, "electron_masses_by_direction_mₑ": {"in the ab plane": 24, "along c": 17}, "electron_density_of_states_mass_mₑ": 13, "effective_density_of_conduction_states_at_300_K_per_cm3": 1.2e+21, "conduction_bottom_at": "zone-boundary point k = (0.5, 0.5, 0)", "distance_to_the_next_conduction_band_of_its_spin_eV": 0.0, "distance_to_the_conduction_bottom_of_the_other_spin_eV": 0.78, "hole_mass_mₑ": 14, "hole_masses_by_direction_mₑ": {"in the ab plane": 9.3, "along c": "over 50"}, "hole_density_of_states_mass_mₑ": 11, "effective_density_of_valence_states_at_300_K_per_cm3": 9.5e+20, "valence_top_at": "zone-boundary point k = (0.5, 0.5, 0)", "distance_to_the_next_valence_band_of_its_spin_eV": 2.24, "distance_to_the_valence_top_of_the_other_spin_eV": 2.41}, "structure": {"cell": {"a": 5.858, "c": 8.193}, "sites": [["K", "4b", 0, 0.5, 0], ["Na", "2a", 0, 0, 0.2477], ["V", "2a", 0, 0, 0.7634], ["O", "2a", 0, 0, 0.9635], ["F", "2a", 0, 0, 0.5171], ["F", "8c", 0.2321, 0.2321, 0.7375]], "relaxed_in": "r²SCAN+U (U = 1 eV on V)", "starting_structure": "a calculated one from the Materials Project"}, "ground_state": {"method": "r²SCAN+U", "program": "dft", "energy_above_hull_meV_per_atom": 0, "magnetic_order": "ferromagnetic", "kind_of_order_is_decided_in_this_method": false}, "notes_on_the_results": {"notes": ["Holes, whose edge lies at the zone-boundary point k = (0.5, 0.5, 0): 9.27 mₑ in the ab plane and 4200 along c, with a harmonic mean of 13.9. Their density-of-states mass, that of one band with both spins which would hold as many carriers as all their valleys do, is 11.2 mₑ. At the edge's own wavevector, the next band of its spin lies 2.37 eV lower. Among the states within 0.1 eV of the edge, that vertical distance falls to about 2.24 eV. The other spin's edge lies about 2.41 eV lower.", "The gap of these bands, 2.33 eV, is well under HSE06's, 4.18, but HSE06 can overstate the gaps of such compounds, so either may be the nearer.", "The remaining notes are on the crystal's structure and ground state.", "The magnetic order is undecided, since the lowest states are too close to rank with confidence.", "The gap depends on the order: in r²SCAN+U and on the same k-points, another state, with opposed spins and no net moment, has a gap that is 0.10 eV wider."], "on_the_method": {"known_error": "We have no test on magnets or on bands as narrow as its electrons' and holes', whose masses depend strongly on the functional and the U, and whose real carriers often hop as small polarons."}}, "run_times": {"this_property": ["r²SCAN+U single point with band energies, 4 runs (10 atoms, 384 k-points, spin-polarised): from 12 s (bands at 40 k-points) to 32 s (bands at 320 k-points) on 16 vCPUs (AMD EPYC), summing to 82 s.", "r²SCAN+U single point with band energies (10 atoms, 384 k-points, bands at 1 k-point, spin-polarised): 21 s on 4 vCPUs (AMD EPYC).", "BoltzTraP2, band interpolation and Boltzmann transport (10 atoms, 3 bands, 77 irreducible k-points): 5 s on 4 vCPUs (Intel Xeon).", "Together these used 24 vCPU-minutes."]}}